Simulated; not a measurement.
{"formula": "C6H9ClN2O6S", "space_group": "P2_1", "property": "band gap", "method": {"name": "HSE06, without phonons or spin–orbit coupling, but for the values that name the coupling", "program": "dft", "known_error": "In our tests on crystals of molecules or rare-gas atoms, HSE06's gap was 2 to 4.6 eV narrower than our G₀W₀'s and 3.8 narrower than one measured band gap, though 0.3 above one edge of absorption."}, "notes": ["Coordinates of k are in the reciprocal axes of the conventional cell."], "structure": {"cell": {"a": 4.805, "b": 10.358, "c": 9.669, "beta": 94.26}, "sites": [["C", "2a", 0.0015, 0, 0.4771], ["C", "2a", 0.0703, 0.0321, 0.3446], ["C", "2a", 0.0669, 0.6338, 0.7232], ["C", "2a", 0.2013, 0.5708, 0.4615], ["C", "2a", 0.2731, 0.7043, 0.6638], ["C", "2a", 0.3407, 0.6726, 0.5309], ["H", "2a", 0.0574, 0.2637, 0.1318], ["H", "2a", 0.1096, 0.1258, 0.8041], ["H", "2a", 0.105, 0.9211, 0.5329], ["H", "2a", 0.1734, 0.1127, 0.1093], ["H", "2a", 0.1574, 0.6495, 0.9348], ["H", "2a", 0.1785, 0.7228, 0.1923], ["H", "2a", 0.2285, 0.9781, 0.2954], ["H", "2a", 0.3777, 0.783, 0.7203], ["H", "2a", 0.5014, 0.7258, 0.482], ["O", "2a", 0.1063, 0.3882, 0.9313], ["O", "2a", 0.1622, 0.4048, 0.2622], ["O", "2a", 0.4343, 0.0554, 0.7231], ["O", "2a", 0.4642, 0.8073, 0.9709], ["O", "2a", 0.4716, 0.3426, 0.787], ["O", "2a", 0.4939, 0.0213, 0.059], ["N", "2a", -0.007, 0.6672, 0.8627], ["N", "2a", 0.1002, 0.6313, 0.1856], ["S", "2a", 0.2736, 0.5321, 0.2895], ["Cl", "2a", 0.4057, 0.3891, 0.9222]], "relaxed_in": "r²SCAN+rVV10", "starting_structure": "a measured one from the Crystallography Open Database"}, "values": {"band_gap_eV": 5.08, "gap_type": "indirect", "valence_top_at": "zone-boundary point k = (0.5, 0, 0)", "conduction_bottom_at": "Γ", "least_direct_gap_eV": 5.17, "least_direct_gap_at": "zone-boundary point k = (0.5, 0, 0)", "band_gap_with_spin_orbit_eV": 5.08}, "ground_state": {"method": "r²SCAN+rVV10", "program": "dft", "energy_above_hull_meV_per_atom": 514, "band_gap_eV": 4.3, "magnetic_order": "none"}, "notes_on_the_results": {"notes": ["Spin–orbit coupling doesn't change the gap in r²SCAN on this structure, and so is taken not to change HSE06's.", "The remaining notes are on the crystal's structure and ground state.", "Its volume ends 5% smaller than in the measured structure from which it began. The calculation leaves out thermal and zero-point expansion."]}, "run_times": {"this_property": ["HSE06 single point with band energies (50 atoms, 12 k-points, bands at 4 k-points): 31 s on 16 vCPUs (AMD EPYC).", "r²SCAN single point (50 atoms, 20 k-points): 31 s on 4 vCPUs (Intel Xeon).", "r²SCAN single point (50 atoms, 84 k-points): 13 s on 16 vCPUs (AMD EPYC).", "r²SCAN single point with band energies, 2 runs (50 atoms, 20 k-points): 21 s (bands at 35 k-points) and 28 s (bands at 81 k-points) on 16 vCPUs (AMD EPYC).", "r²SCAN+SOC single point with band energies (50 atoms, 20 k-points, with a search for the band edges over many further k-points): 2.1 min on 16 vCPUs (Intel Xeon).", "Together these used 61 vCPU-minutes.", "Of these, the runs added for a study of the band edges with spin–orbit coupling (methods run: r²SCAN, r²SCAN+SOC) used 52 vCPU-minutes.", "A calculation may also rest on runs that weren't added for it."]}}